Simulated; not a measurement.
{"title": "PH₂* → PH* + H*, at two bonded surface atoms (Ga–PH₂ and As–H) on GaAs(110)", "sort": "decomposition of an adsorbed fragment", "process": "epitaxy on GaAs from the vapour, or its doping, pretreatment or contamination", "equation": "PH₂* → PH* + H*", "surface": "GaAs(110): unreconstructed, and the face of cleavage rather than the usual one of growth. It is clean but for the reacting site. The site is two bonded surface atoms (Ga and As), of which the first bears PH₂ and the second H. In the equation, * marks a group on the surface.", "series": [{"series": "decomposition of an adsorbed fragment, as the reaction changes (crystal: GaAs; face: (110); cover of the other sites: none; site: two bonded surface atoms; other atom's group: H)", "what_changes": "the reaction", "here": "PH₂* → PH* + H*, at two bonded surface atoms (Ga–PH₂ and As–H)"}, {"series": "decomposition of an adsorbed fragment, as the crystal changes (reaction: PH₂* → PH* + H*; face: (110); cover of the other sites: none; site: two bonded surface atoms; other atom's group: H)", "what_changes": "the crystal", "here": "GaAs, at two bonded surface atoms (Ga–PH₂ and As–H)"}], "method": {"slab": "The slab has 5 atomic layers, and was built at the bulk's r²SCAN+rVV10 lattice constants. Its lowest layer is held, as is the underside's ending of H. The top's reconstruction and cover were chosen, and weren't tested against others. For this record DFT relaxed all but the 24 held atoms of the slab's 76 (Ga₃₀As₃₀PH₁₅), in a periodic cell of 11.98 by 11.30 Å at 90° (1.35 nm²) that is 25 Å high.", "dft": "Plane-wave PAW DFT in our DFT code, with a cutoff of 510 eV (around which the plane waves fade out), a 2×2 mesh of k-points shifted from Γ by 0.5 and 0.5 of a step, Gaussian smearing of 0.02 eV and a dipole correction. Structures were converged on r²SCAN+rVV10's own forces, to 0.03 eV/Å unless a doubt says otherwise, by our optimiser, in which a learned potential only chooses the next point. Each energy is then a single point with a search for lower electronic states, magnetic ones included. The values in HSE06-D3(BJ), rev-vdW-DF2, RPBE and ωB97M-V are such single points on r²SCAN+rVV10's structures, and not those methods' own minima or saddles. RPBE has no dispersion term, so can put a state that dispersion binds, as it does a large adsorbed molecule, far too high.", "search": "Paths were searched with the potential PET-MAD (PET-MAD-S 1.6, learned from r²SCAN without spin), with D3(BJ) added. From 17 choices of reacting atoms it relaxed 101 poses with the bonds half made, tried to climb from 17 of them to saddles, and drove the bonds from 10 other starts, and found 12 paths, repeats included. The choices were of these sorts: the group's H moves to a surface As atom that is bonded to its site, and its P atom bonds to a surface As atom that is bonded to its site; the group's H moves to a surface As atom that is bonded to its site, and its P atom bonds to a surface As atom that is three or more bonds from its site; the group's H moves to a surface As atom that is bonded to its site, and its P atom bonds to a surface Ga atom that is two bonds from its site; the group's H moves to a surface As atom that is three or more bonds from its site, and its P atom bonds to a surface As atom that is bonded to its site; the group's H moves to a surface As atom that is three or more bonds from its site, and its P atom bonds to a surface As atom that is three or more bonds from its site; the group's H moves to a surface As atom that is three or more bonds from its site, and its P atom bonds to a surface Ga atom that is two bonds from its site; the group's H moves to a surface Ga atom that is two bonds from its site, and its P atom bonds to a surface As atom that is bonded to its site; the group's H moves to a surface Ga atom that is two bonds from its site, and its P atom bonds to a surface As atom that is three or more bonds from its site. 6 of the lowest paths were then tried in DFT. The record gives one that runs downhill from the gas if there is one, and otherwise the lowest, preferring those without side reactions. Each saddle has a negative curvature in DFT, and was followed down on both sides. A lower path, or another reaction altogether, may exist.", "zero_point_terms": "They are harmonic, from the vibrations of 13 atoms at and around the reacting bonds, with all the others held. Each is for r²SCAN+rVV10's own states, and needn't suit a method whose value is between others.", "warnings": "The optimiser's points go through the program's interface for dynamics, which can warn of a trajectory's energy whenever the search jumps to an unrelated structure. A real change of electronic state at a given structure shows against its single point, and is then listed as a doubt."}, "known_errors": ["This sort of step missed our check against measurements. Against a barrier that we estimated from the measured lifetime of SiH₃ on Si(001) and an assumed prefactor, with zero-point terms added and the lowest of our mechanisms, r²SCAN+rVV10 was 0.34 eV too low (36% of its size). On the same structures the error was 0.34 eV (37%) in HSE06-D3(BJ), 0.53 eV (56%) in rev-vdW-DF2, 0.40 eV (43%) in RPBE.", "In 94 random steps of this kind, a second search with two to four times the tries found a path more than 0.1 eV lower, or one with no barrier, in 6, where barriers averaged 1.0 eV. Six slower ones hadn't ended, and neither search can find a mechanism that wasn't among its routes.", "On our structures, mostly of non-metals, VASP's single points repeated 133 of r²SCAN+rVV10's barriers to 0.008 eV on average (1% of their mean size), and 159 reaction energies to 0.012 eV (1%). A finer k-mesh moved such values by under 0.01 eV on average (under 1%), and by 0.17 eV at most.", "Energies are electronic ones, extrapolated to no smearing, with no zero-point, thermal or entropy terms and no spin–orbit coupling. They hold for this slab and coverage, and the slab's size wasn't varied for this case."], "reacting_bonds": {"site_and_mechanism": "the group's H moves to a surface As atom that is three or more bonds from its site, and its P atom bonds to a surface Ga atom that is two bonds from its site", "bonds_to_form": ["H75–As8", "P74–Ga4"], "bonds_to_break": ["P74–H75"]}, "outcome": "Two saddles were found on the path.", "values": [{"quantity": "barrier", "definition": "The energy of saddle 2 less that of the surface before the step. It's the path's largest rise from a minimum to a later saddle.", "eV": {"r²SCAN+rVV10": 1.8, "HSE06-D3(BJ)": 1.81, "rev-vdW-DF2": 1.64, "RPBE": 1.81, "ωB97M-V": 2.24}, "agreement": "The slab's 4 methods with dispersion span 0.60 eV, or 33% of r²SCAN+rVV10's value.", "zero_point_term_to_add_eV": {"r²SCAN+rVV10": -0.07}}, {"quantity": "reverse barrier", "definition": "The energy of saddle 2 less that of the path's end. It's the largest such rise on the way back from the path's end.", "eV": {"r²SCAN+rVV10": 0.42, "HSE06-D3(BJ)": 0.44, "rev-vdW-DF2": 0.38, "RPBE": 0.47, "ωB97M-V": 0.67}, "agreement": "The slab's 4 methods with dispersion span 0.29 eV, or 69% of r²SCAN+rVV10's value.", "zero_point_term_to_add_eV": {"r²SCAN+rVV10": -0.05}}, {"quantity": "reaction energy", "definition": "The energy of the path's end less that of the surface before the step. It's negative where the step releases energy. The product is the minimum in which this path ends, and may not be the lowest.", "eV": {"r²SCAN+rVV10": 1.38, "HSE06-D3(BJ)": 1.37, "rev-vdW-DF2": 1.26, "RPBE": 1.34, "ωB97M-V": 1.57}, "agreement": "The slab's 4 methods with dispersion agree on the sign, and span 0.31 eV, or 22% of r²SCAN+rVV10's value. RPBE, without dispersion, has the same sign as r²SCAN+rVV10.", "zero_point_term_to_add_eV": {"r²SCAN+rVV10": -0.03}}, {"quantity": "reaction energy to the lowest product found", "definition": "The same equation's energy, to the lowest product of a separate search over sites and conformers, which was built by rule and relaxed by DFT. No path to that product was calculated. This case's series take this value. Its route or site, before it relaxed: with the group's P atom in the trough, on three atoms of the surface. In it Ga5 is bonded to As17, As3, P74 and As2; Ga6 is bonded to As3, As1 and As18; As9 is bonded to P74, Ga21, Ga12 and Ga11; Ga11 is bonded to H76, As8, As23 and As9; P74 is bonded to H75, As9 and Ga5; H76 is bonded to Ga11.", "eV": {"r²SCAN+rVV10": 0.42, "HSE06-D3(BJ)": 0.42, "rev-vdW-DF2": 0.35, "RPBE": 0.46, "ωB97M-V": 0.53}, "agreement": "The slab's 4 methods with dispersion agree on the sign, and span 0.18 eV, or 43% of r²SCAN+rVV10's value. RPBE, without dispersion, has the same sign as r²SCAN+rVV10."}], "rate_constants": {"about": "log₁₀ of rates in s⁻¹ over one saddle at one site, by harmonic transition-state theory. Each takes its method's energies, and r²SCAN+rVV10's quantum vibrations of the atoms that the zero-point terms cover, with those under 50 cm⁻¹ raised to that. The spread is that of the methods with dispersion. It isn't the whole error, since tunnelling, other paths, anharmonic motion and the other atoms' entropy are left out. None is given where a barrier is too low for the theory, or from a molecule that the method binds by under 3kT. They haven't been checked against measurements, and aren't rates of growth or etching.", "tables": [{"of": "From the surface before the step over saddle 2.", "rates": [{"celsius": 400, "log10_per_second": {"r²SCAN+rVV10": -1.2, "HSE06-D3(BJ)": -1.2, "rev-vdW-DF2": 0.0, "RPBE": -1.2, "ωB97M-V": -4.5}, "spread_in_decades": 4.5}, {"celsius": 550, "log10_per_second": {"r²SCAN+rVV10": 1.2, "HSE06-D3(BJ)": 1.2, "rev-vdW-DF2": 2.2, "RPBE": 1.1, "ωB97M-V": -1.5}, "spread_in_decades": 3.7}, {"celsius": 700, "log10_per_second": {"r²SCAN+rVV10": 2.9, "HSE06-D3(BJ)": 2.8, "rev-vdW-DF2": 3.7, "RPBE": 2.8, "ωB97M-V": 0.6}, "spread_in_decades": 3.1}]}, {"of": "Backwards from the path's end over saddle 2.", "rates": [{"celsius": 400, "log10_per_second": {"r²SCAN+rVV10": 9.7, "HSE06-D3(BJ)": 9.5, "rev-vdW-DF2": 9.9, "RPBE": 9.2, "ωB97M-V": 7.8}, "spread_in_decades": 2.1}, {"celsius": 550, "log10_per_second": {"r²SCAN+rVV10": 10.2, "HSE06-D3(BJ)": 10.1, "rev-vdW-DF2": 10.4, "RPBE": 9.8, "ωB97M-V": 8.6}, "spread_in_decades": 1.8}, {"celsius": 700, "log10_per_second": {"r²SCAN+rVV10": 10.5, "HSE06-D3(BJ)": 10.4, "rev-vdW-DF2": 10.7, "RPBE": 10.2, "ωB97M-V": 9.2}, "spread_in_decades": 1.5}]}]}, "states": {"about": "All of these are r²SCAN+rVV10's, unless a key names another method. An atom's number is its place in the cell, and a bonded neighbour is any atom within about 1.3 times the sum of the covalent radii, which at a saddle can be a mere contact. Energies count from the surface before the step, with any arriving gas far away. An imaginary wavenumber is from DFT's curvature along a direction that the optimiser's model gave, so its size is a lower limit. Stiff vibrations are the harmonic ones above 1300 cm⁻¹, of the atoms around the reacting bonds alone. A slab's gap and edges are those of the whole thin slab at its k-points, surface states and underside included, so they aren't the material's own. Those points omit Γ, so they can overstate even the slab's gap, and serve only to compare states. The dipole is the whole cell's, and is positive where its positive end is on top.", "in_order": [{"state": "the surface before the step", "is": "a minimum", "energy_eV": 0.0, "lengths_Å": {"H75–As8": 3.37, "P74–Ga4": 5.14, "P74–H75": 1.42}, "stiff_vibrations_per_cm": [2185, 2353, 2379], "bonded_neighbours_Å": {"Ga4": "As1 2.37, As16 2.39, As2 2.43", "As8": "Ga10 2.41, Ga11 2.42, Ga20 2.47", "P74": "H75 1.42, H76 1.42, Ga5 2.34", "H75": "P74 1.42"}, "bader_charges_e": {"Ga4": 0.69, "As8": -0.62, "P74": 0.73, "H75": -0.51}, "gap_eV": {"r²SCAN+rVV10": 1.79, "HSE06-D3(BJ)": 2.18}, "band_edges_from_the_vacuum_eV": {"r²SCAN+rVV10": {"highest_filled": -5.5, "lowest_empty": -3.71}, "HSE06-D3(BJ)": {"highest_filled": -5.69, "lowest_empty": -3.51}}, "dipole_e_Å": -0.14}, {"state": "the path's start", "is": "a minimum", "energy_eV": 0.01, "lengths_Å": {"H75–As8": 5.28, "P74–Ga4": 4.89, "P74–H75": 1.43}}, {"state": "saddle 1", "is": "a saddle", "energy_eV": 0.36, "lengths_Å": {"H75–As8": 4.88, "P74–Ga4": 3.0, "P74–H75": 1.42}, "angles_deg": {"P74–H75–As8": 13, "H75–P74–Ga4": 98}, "imaginary_wavenumber_per_cm": 76, "stiff_vibrations_per_cm": [2189, 2359, 2379], "bonded_neighbours_Å": {"Ga4": "As16 2.42, As2 2.44, As1 2.46", "As8": "Ga10 2.41, Ga11 2.41, Ga20 2.48", "P74": "H75 1.42, H76 1.42, Ga5 2.42", "H75": "P74 1.42"}, "bader_charges_e": {"Ga4": 0.73, "As8": -0.64, "P74": 0.71, "H75": -0.52}, "gap_eV": {"r²SCAN+rVV10": 1.83, "HSE06-D3(BJ)": 2.22}, "dipole_e_Å": 0.01}, {"state": "intermediate 1", "is": "a minimum", "energy_eV": 0.32, "lengths_Å": {"H75–As8": 4.9, "P74–Ga4": 2.55, "P74–H75": 1.42}}, {"state": "saddle 2", "is": "a saddle", "energy_eV": 1.8, "lengths_Å": {"H75–As8": 1.65, "P74–Ga4": 2.54, "P74–H75": 1.98}, "angles_deg": {"P74–H75–As8": 147, "H75–P74–Ga4": 113}, "imaginary_wavenumber_per_cm": 385, "stiff_vibrations_per_cm": [2189, 2414], "bonded_neighbours_Å": {"Ga4": "As2 2.45, As16 2.51, As1 2.52, P74 2.54", "As8": "H75 1.65, Ga10 2.42, Ga11 2.43, Ga20 2.54", "P74": "H76 1.41, Ga4 2.54, Ga5 2.54", "H75": "As8 1.65"}, "bader_charges_e": {"Ga4": 0.73, "As8": -0.51, "P74": 0.04, "H75": -0.02}, "gap_eV": {"r²SCAN+rVV10": 1.42, "HSE06-D3(BJ)": 1.79}, "dipole_e_Å": -0.09}, {"state": "the path's end", "is": "a minimum", "energy_eV": 1.38, "lengths_Å": {"H75–As8": 1.51, "P74–Ga4": 2.43, "P74–H75": 3.0}, "stiff_vibrations_per_cm": [2172, 2189, 2336], "bonded_neighbours_Å": {"Ga4": "P74 2.43, As2 2.47, As16 2.50, As1 2.56", "As8": "H75 1.51, Ga11 2.44, Ga10 2.44, Ga20 2.51", "P74": "H76 1.42, Ga5 2.43, Ga4 2.43", "H75": "As8 1.51"}, "bader_charges_e": {"Ga4": 0.73, "As8": -0.35, "P74": -0.02, "H75": -0.17}, "gap_eV": {"r²SCAN+rVV10": 1.62, "HSE06-D3(BJ)": 2.06}, "dipole_e_Å": -0.21}]}, "structures": {"about": "Positions in Å of the reacting groups and the atoms that hold them, with the vacuum along +z. The slab is periodic in its plane, so two bonded atoms may be printed a cell apart. The minima and saddles are r²SCAN+rVV10's.", "the path's start": "As1 -0.03 1.12 15.51; As2 4.03 1.42 15.12; Ga4 1.84 2.41 14.81; Ga5 6.19 2.77 15.38; As8 4.00 6.81 15.50; Ga10 2.00 7.98 14.81; Ga11 6.00 7.99 14.82; As16 1.99 4.20 13.23; Ga20 4.04 5.58 13.35; P74 5.73 3.90 17.37; H75 6.19 2.78 18.13; H76 6.99 4.55 17.43", "saddle 1": "As1 0.04 1.22 15.59; As2 4.04 1.15 14.91; Ga4 2.04 2.54 15.06; Ga5 5.95 2.71 15.27; As8 4.00 6.84 15.46; Ga10 1.98 7.98 14.80; Ga11 6.00 7.99 14.80; As16 2.03 4.18 13.27; Ga20 4.02 5.61 13.31; P74 4.26 3.59 16.78; H75 4.32 2.52 17.71; H76 4.68 4.60 17.69", "saddle 2": "As1 0.08 1.26 15.62; As2 4.00 1.11 14.91; Ga4 2.15 2.66 15.34; Ga5 5.84 2.67 15.35; As8 3.99 7.06 15.25; Ga10 1.83 8.06 14.80; Ga11 6.16 8.06 14.80; As16 2.01 4.13 13.31; Ga20 3.99 5.58 13.19; P74 3.99 3.86 16.62; H75 3.99 5.82 16.33; H76 3.99 4.25 15.27", "the path's end": "As1 0.13 1.30 15.62; As2 3.99 1.04 14.89; Ga4 2.25 2.71 15.40; Ga5 5.73 2.71 15.40; As8 3.99 7.15 15.06; Ga10 1.77 8.11 14.78; Ga11 6.22 8.11 14.78; As16 2.03 4.12 13.34; Ga20 3.99 5.53 13.14; P74 3.99 3.30 17.00; H75 3.99 6.20 16.23; H76 3.99 4.71 17.16"}, "run_times": ["relaxations with the learned potential PET-MAD and D3(BJ) (76 atoms): 26 s on 8 vCPUs (AMD EPYC).", "search for the step's paths with the learned potential PET-MAD and D3(BJ) (76 atoms): 2,880 s on 16 vCPUs (AMD EPYC).", "r²SCAN+rVV10 relaxation in our DFT code, with the learned potential PET-MAD choosing the steps, 6 runs (76 atoms): 104 to 350 s each on 16 vCPUs (AMD EPYC, AMD EPYC 9755, Intel Xeon).", "r²SCAN+rVV10 single point in our DFT code, with a search for lower electronic states, 11 runs (76 atoms): 138 to 385 s each on 16 vCPUs (AMD EPYC, AMD EPYC 9755, Intel Xeon, Intel Xeon 6975P-C).", "r²SCAN+rVV10 search for saddles and their ends in our DFT code, with the learned potential PET-MAD choosing the steps (76 atoms): 4,073 s on 16 vCPUs (Intel Xeon).", "rev-vdW-DF2 single point in our DFT code, with a search for lower electronic states, 2 runs (76 atoms): 102 to 176 s each on 16 vCPUs (AMD EPYC 9755, Intel Xeon).", "RPBE single point in our DFT code, with a search for lower electronic states, 2 runs (76 atoms): 93 to 155 s each on 16 vCPUs (AMD EPYC, AMD EPYC 9755).", "HSE06-D3(BJ) single point in our DFT code, with a search for lower electronic states, 2 runs (76 atoms): 22 to 24 s each on one H100.", "ωB97M-V single point in our DFT code, with a search for lower electronic states, 2 runs (76 atoms): 57 to 58 s each on one H100.", "rev-vdW-DF2 single points on 3 structures in our DFT code, with a search for lower electronic states (76 atoms): 242 s on 16 vCPUs (AMD EPYC).", "RPBE single points on 3 structures in our DFT code, with a search for lower electronic states (76 atoms): 350 s on 16 vCPUs (AMD EPYC 9755).", "HSE06-D3(BJ) single points on 3 structures in our DFT code, with a search for lower electronic states (76 atoms): 64 s on one H100.", "ωB97M-V single points on 3 structures in our DFT code, with a search for lower electronic states (76 atoms): 171 s on one H100.", "r²SCAN+rVV10 force constants by finite differences in our DFT code, 4 runs (76 atoms): 1,189 to 2,579 s each on 16 vCPUs (AMD EPYC 9755, Intel Xeon).", "search for the lowest product with the learned potential PET-MAD and D3(BJ) (76 atoms): 169 s on 16 vCPUs (Intel Xeon)."]}